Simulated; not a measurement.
{"formula": "CaBr2", "space_group": "Pnnm", "property": "relaxed structure and ground state", "method": {"name": "PBEsol", "program": "VASP 6.6.1", "in_general": "The crystal is relaxed with density functional theory in VASP, a plane-wave PAW code, using PBEsol, a GGA functional, with spin. DFT starts from a learned potential's guess (PET-MAD or PET-OMat) where that lies near the starting structure, and from the starting structure too where the guess goes far. A few collinear magnetic orders are tried wherever a moment survives, and the relaxation keeps the starting symmetry unless such an order lowers it. All this is at 0 K, for perfectly ordered crystals, without zero-point energy, spin–orbit coupling, a Hubbard U or long-range dispersion forces. VASP gives the energies, forces and stresses, and our own optimiser moves the atoms and the cell, with the stress corrected for the finite cutoff."}, "structure": {"cell": {"a": 6.496, "b": 6.842, "c": 4.295}, "sites": [["Ca", "2a", 0, 0, 0], ["Br", "4g", 0.2605, 0.3415, 0]], "relaxed_in": "PBEsol", "starting_structure": "a measured one from the Crystallography Open Database", "before_relaxation": {"space_group": "Pnnm", "cell": {"a": 6.584, "b": 6.871, "c": 4.342}, "sites": [["Ca", "2a", 0, 0, 0], ["Br", "4g", 0.275, 0.325, 0]]}}, "values": {"volume_Å3_per_atom": 31.82, "density_g_per_cm3": 3.48, "formation_energy_eV_per_atom": -2.033, "band_gap_eV": 4.51, "least_direct_gap_eV": 4.51, "magnetic_order": "none"}, "measured": ["Measured at an unlisted temperature: a = 6.584 Å, b = 6.871 Å and c = 4.342 Å (Brackett et al., Journal of Inorganic and Nuclear Chemistry 25, 1295, 1963; COD 4031227). The relaxed volume is 2.8% smaller. In the measured cell, the relaxed fractional coordinates put every atom within 0.15 Å of its measured place."], "notes_on_the_results": {"notes": ["Relaxed CaBr₂: space group Pnnm, 6 atoms in the primitive cell, 31.82 Å³ per atom, 3.48 g/cm³", "Neighbours: Ca has 6 Br (4 at 2.86 and 2 at 2.89 Å) [CaBr₆ octahedron, angles 83 to 97°]. Br has 3 Ca (2 at 2.86 and 1 at 2.89 Å).", "Formation energy: −2.033 eV per atom, from fcc Ca (space group Fm-3m) and solid Br₂ (space group Cmce).", "Magnetism: no moments survive from a start with parallel spins.", "Band gap (PBEsol): 4.51 eV, direct, at Γ."]}, "run_times": {"this_calculation": ["VASP, PBEsol single point, 2 runs (6 atoms): 22 s (120 k-points) and 34 s (24 k-points, spin-polarised, light settings) on 16 vCPUs (AMD EPYC).", "The learned potential PET-OMat, finite-difference Hessian to precondition DFT's relaxation (6 atoms): 9 s on 4 vCPUs (AMD EPYC).", "VASP, PBEsol relaxation (6 atoms, 24 k-points, 3 steps): 33 s on 16 vCPUs (AMD EPYC).", "VASP, PBEsol single point with band energies (6 atoms, 54 k-points, bands at 91 k-points): 40 s on 16 vCPUs (AMD EPYC).", "Together these used 35 vCPU-minutes."]}}